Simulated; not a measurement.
{"formula": "HfCoBi", "space_group": "F-43m", "property": "refractive index and optical absorption", "method": {"name": "r²SCAN by independent particles, moved to HSE06's gap, without excitons, local fields, phonons or spin–orbit coupling", "program": "dft", "known_error": "In our tests on 54 crystals with direct gaps over 1.2 eV, it missed the refractive index measured below the gap by 3% on average, while Abbe numbers were about a quarter too high, and absorption near the edge was often only half the measured."}, "notes": ["The onsets share the error of HSE06's gap. In our tests on eight compounds of Cr, Fe, Co or Ni without moments, HSE06's gap was always wider than the measured one, by 0.5 to 2.3 eV, about as much as it lay above plain r²SCAN's.", "Coordinates of k are in the reciprocal axes of the conventional cell."], "caution": "Some of these results are doubtful; see the notes after them.", "values": {"refractive_index_at_long_wavelengths": 4.13, "electronic_permittivity": 17.1, "refractive_index_at_589_nm": 5.56, "abbe_number": null, "onset_of_direct_absorption_at_1_per_μm_eV": 1.94, "onset_above_band_gap_eV": 0.72, "onset_of_direct_absorption_at_10_per_μm_eV": 1.97, "direct_absorption_at_589_nm_per_μm": 12, "efficiency_of_an_ideal_solar_cell_0.5_μm_thick_by_direct_absorption_percent": 13.3}, "structure": {"cell": {"a": 6.151}, "sites": [["Hf", "4a", 0, 0, 0], ["Co", "4c", 0.25, 0.25, 0.25], ["Bi", "4b", 0.5, 0.5, 0.5]], "relaxed_in": "r²SCAN", "starting_structure": "a calculated one, made by putting other elements into a structure from the Materials Project or the Crystallography Open Database and relaxing it with the learned potential PET-OMat"}, "ground_state": {"method": "r²SCAN", "program": "dft", "energy_above_hull_meV_per_atom": 0, "magnetic_order": "none"}, "notes_on_the_results": {"notes": ["Every transition is moved up by 0.29 eV, which makes the least direct gap 1.94 eV, as in HSE06. The band gap in HSE06 is 1.22 eV, and without phonons nothing is absorbed between the two.", "The transition across r²SCAN's least direct gap, at a point near k = (0.08, 0.08, 0), is allowed: its Kane energy 2|p|²/m is 1.23 eV, as a mean over polarisations. Another strong transition lies only 0.09 eV higher, and isn't counted.", "Up to 9 eV, the mean ε₂, smoothed, has peaks of 29 at 2.6 eV, 27 at 3.6 eV and 19 at 5.4 eV.", "Light of 589 nm lies above the direct gap, so the index there is the real part of a complex one, which we haven't tested and which can change fast with the wavelength. The index rises by 0.2400 from 656 to 486 nm, for an Abbe number of 19.1, which doesn't count, since the crystal absorbs at or near those wavelengths.", "Sunlight (AM1.5G) offers 39.1 mA/cm² above the band gap of 1.22 eV, of which a film 500 nm thick on a mirror, with no reflection at its front, absorbs 16.1 by direct transitions. With only the radiative loss of a perfect absorber with that gap, a film's efficiency would be 13.3%. With so indirect a gap a real film also absorbs with a phonon's help, as silicon does, and could be far more efficient.", "The remaining notes are on the crystal's structure and ground state.", "Spin–orbit coupling narrows the gap in r²SCAN little, if at all. In our tests on such compounds of Pb, Bi or Po, that gap was typically 20 to 30% narrower than HSE06's, which may itself be too wide."]}, "run_times": {"this_property": ["HSE06 single point with band energies (3 atoms, 6×6×6 k-mesh, bands at 2 k-points): 15 s on 16 vCPUs (AMD EPYC).", "r²SCAN single point with independent-particle optics, 2 runs (3 atoms, 7×7×7 k-mesh): 7 s (1 k-point for the optics, 16 empty bands) and 16 s (23 empty bands) on 4 vCPUs (AMD EPYC).", "Together these used 5.5 vCPU-minutes."]}}